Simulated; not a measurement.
{"formula": "LaRh3Si2", "space_group": "Imma", "property": "electric field gradients and quadrupole couplings", "method": {"name": "r²SCAN", "program": "our DFT code", "known_error": "In our tests on 74 crystals, 83 quadrupole couplings of various elements lay typically 10% from the measured ones, and within 25% four times in five, though small ones can be far off."}, "notes": ["The gradients are for atoms at rest. Vzz is the tensor's principal value of largest size. A coupling is the size of eQVzz/h, for the isotope's tabulated quadrupole moment Q (Stone, IAEA, INDC(NDS)-0833, 2021). A site's number counts its element's sites in the structure's order."], "caution": "Some of these results are doubtful; see the notes after them.", "values": {"sites": {"La": {"Vzz_1e21_V_per_m2": 19.5, "asymmetry": 0.19, "Vzz_axis": "along a", "isotope": "139La", "quadrupole_coupling_size_MHz": 97.2, "highest_NQR_line_MHz": 20.8}, "Rh1": {"Vzz_1e21_V_per_m2": 2.6, "asymmetry": 0.92}, "Rh2": {"Vzz_1e21_V_per_m2": -4.1, "asymmetry": 0.69}, "Si": {"Vzz_1e21_V_per_m2": -3.11, "asymmetry": 0.81}}}, "structure": {"cell": {"a": 7.143, "b": 9.804, "c": 5.628}, "sites": [["La", "4e", 0, 0.25, 0.7095], ["Rh", "4c", 0.25, 0.25, 0.25], ["Rh", "8f", 0.2838, 0, 0], ["Si", "8h", 0, 0.0776, 0.1975]], "relaxed_in": "r²SCAN", "starting_structure": "a calculated one from the Materials Project"}, "ground_state": {"method": "r²SCAN", "program": "our DFT code", "energy_above_hull_meV_per_atom": 0, "magnetic_order": "none"}, "notes_on_the_results": {"notes": ["At Rh1, Rh2 and Si, a coarser mesh of k-points may change the gradient by up to a quarter, or by 0.04 × 10²¹ V/m² where it is small.", "Where the asymmetry is near 1, Vzz's sign and axis say little.", "The remaining notes are on the crystal's structure and ground state.", "An estimate puts this formula's other structure higher. It rests on a stored DFT result in ABINIT's r²SCAN, shifted by a fit to the scale of our DFT code's r²SCAN. Only the shift depends on a structure that a learned potential relaxed."]}, "run_times": {"this_property": ["Our DFT code, r²SCAN single point with electric field gradients, 2 runs (12 atoms): 11 s (1,152 k-points) and 11 s (576 k-points) on 16 vCPUs."]}}